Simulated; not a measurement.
{"formula": "Ca2Pt3GaAl4", "space_group": "P-4m2", "property": "orbital make-up of the electronic states", "method": {"name": "r²SCAN, with Löwdin's projections of the states", "program": "our DFT code", "known_error": "In our tests on 61 crystals, our DFT code and VASP agreed within 0.05 eV on a centre and 1 point on a share nine times in ten, but another choice of orbitals often changes a share by 10 to 60% of itself, and typically moves a centre by 0.1 eV, or by 0.3 for an early metal's d and 0.7 for a metal's p."}, "notes": ["Our DFT code projects the states on free atoms' orbitals, made orthogonal by Löwdin's method, and our own script averages over energy, so counts and shares are approximate.", "A shell's centre is the mean energy of the middle 80% of its filled states, over all its element's atoms, and its marks are the means around their 10% and 90% points. Its count includes its share of the bonds, so a formally empty shell has one too.", "Energies are from the Fermi level, and states are counted down to −12 eV, or −17 for Ga 4s, Ga 4p and Al 3p. A shell may have gaps between its marks, so its centre is a mean and needn't be a level. Weight in a distant band can pull a mark far out, and the centre too.", "Densities of states are of both spins, and are converged to about 5%, except beside narrow peaks and in dips. Those at the Fermi level are averaged over about 0.1 eV, so beside a steep edge they take in its tail.", "The rest of the states lies in shells that aren't named, such as most elements' outer s, or in no orbital, as between the atoms. Most metals' empty p shells aren't projected on, so their neighbours' counts and shares take in part of that weight.", "The empty d shell of Ca is projected on for the shares, and not for the counts.", "The d shell of Ca is wide enough to take in part of the neighbours' states, so its weight at the Fermi level can be too high.", "These states are calculated without spin–orbit coupling, which would split Pt 5d."], "values": {"filled_shells": {"Pt 5d": {"electrons_per_atom": 9.1, "centre_eV": -3.87, "lower_mark_eV": -5.2, "upper_mark_eV": -2.4}, "Ga 4s": {"electrons_per_atom": 1.1, "centre_eV": -7.01, "lower_mark_eV": -9.5, "upper_mark_eV": -1.8}, "Ga 4p": {"electrons_per_atom": 2.5, "centre_eV": -3.47, "lower_mark_eV": -7.1, "upper_mark_eV": -0.7}, "Al 3p": {"electrons_per_atom": 2.3, "centre_eV": -3.46, "lower_mark_eV": -7.3, "upper_mark_eV": -0.5}}, "states_at_the_fermi_level_per_eV_per_atom": 0.45, "mean_states_per_eV_per_atom_in_ranges_from_the_fermi_level": {"−1.5 to 0 eV": 0.4, "−0.3 to 0 eV": 0.42, "0 to 0.3 eV": 0.45, "0 to 1.5 eV": 0.39}, "shares_at_the_fermi_level_percent": {"Al 3p": 42, "Ca 3d": 19, "Pt 5d": 16, "Ga 4p": 6, "Ga 4s": 1, "the rest": 14}, "states_at_the_fermi_level_per_eV_per_atom_of_its_element": {"Ca 3d": 0.43, "Pt 5d": 0.25, "Ga 4s": 0.059, "Ga 4p": 0.28, "Al 3p": 0.48}}, "structure": {"cell": {"a": 4.195, "c": 10.706}, "sites": [["Ca", "2g", 0, 0.5, 0.2496], ["Pt", "1a", 0, 0, 0], ["Pt", "2g", 0, 0.5, 0.6308], ["Ga", "1b", 0.5, 0.5, 0], ["Al", "1c", 0.5, 0.5, 0.5], ["Al", "1d", 0, 0, 0.5], ["Al", "2g", 0, 0.5, 0.8635]], "relaxed_in": "r²SCAN", "starting_structure": "a calculated one from the Alexandria database"}, "ground_state": {"method": "r²SCAN", "program": "our DFT code", "energy_above_hull_meV_per_atom": 53, "magnetic_order": "none"}, "notes_on_the_results": {"notes": ["Within 1.5 eV of the Fermi level the density of states, per eV and atom and averaged over about 0.1 eV, is highest (0.45) at +0.25 eV. Within 1.5 eV of the Fermi level it is lowest (0.27) at the upper end of that range."]}, "run_times": {"this_property": ["Our DFT code, r²SCAN single point with density of states, 2 runs (10 atoms, 324 k-points, 1,536-point k-mesh for the density of states): 25 to 28 s each on 16 vCPUs (AMD EPYC).", "Of these, the runs added for the analysis of the shells (methods run: r²SCAN) used 6.7 vCPU-minutes.", "Of these, the runs added for the analysis of the Fermi level (methods run: r²SCAN) used 7.5 vCPU-minutes.", "A calculation may also rest on runs that weren't added for it."]}}